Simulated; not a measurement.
{"material": "β-Al₀.₂₅In₀.₂₅Ga₁.₅O₃/β-Al₀.₅In₀.₅GaO₃ on β-Al₀.₂₅In₀.₂₅Ga₁.₅O₃(010)", "family": "junctions of β-Ga₂O₃'s alloys", "design": {"substrate": "beta-Al0.25In0.25Ga1.5O3", "face": "010", "first": "beta-Al0.25In0.25Ga1.5O3", "second": "beta-Al0.5In0.5GaO3"}, "junction": "β-Al₀.₂₅In₀.₂₅Ga₁.₅O₃/β-Al₀.₅In₀.₅GaO₃ on β-Al₀.₂₅In₀.₂₅Ga₁.₅O₃(010)", "structure": "β-gallia", "substrate": "β-Al₀.₂₅In₀.₂₅Ga₁.₅O₃", "face": "(010)", "method": {"program": "dft", "version": "0.2.0 for most permittivities and relaxations of superlattices", "settings": "PAW at 520 eV. Each layer is relaxed in r²SCAN as a strained bulk crystal. Its band edges are those of a dielectric-dependent hybrid, which is PBE0 with its share of exact exchange set once to the inverse of the layer's electronic permittivity in r²SCAN. r²SCAN adds the shifts from a finer k-mesh and from spin–orbit coupling. The potentials at the atoms of an r²SCAN superlattice line up the two layers, whose middles are held while the interfaces relax, and the barriers are the mean of its two interfaces'."}, "check_against_measurements": {"summary": "The barrier for electrons was compared with 10 measured junctions of β-(Al,Ga)₂O₃ on β-Ga₂O₃ (Bhuiyan et al., 2020, 2021 and 2023; Wakabayashi et al., 2018), each a valence offset from photoemission plus measured gaps, with up to 52% Al, which was rounded to eighths. Its mean error was 0.07 eV in a value and 0.12 eV in a change between two junctions, but nine of the ten come from one laboratory and are uncertain by 0.15 to 0.2 eV, and four are on (100), which isn't offered here since its calculated value depends by up to 0.2 eV on where the alloy's cell is cut. The barrier for holes, on which the type of alignment rests, failed its check, and the face's effect, alloys with In or more Al, other substrates and the gaps are unchecked.", "properties": {"barrier for electrons": {"bar": "met", "least_change_taken_as_resolved": "0.2 eV"}}, "failed": {"barrier for holes": "an error in a change of 0.133 eV, against a bar of 0.06 and 0.125 for predicting no change"}}, "warnings": "An alloy is one small ordered cell, the interfaces are undoped, and the atoms don't vibrate. Whether a layer could be grown, or would relax its strain, separate or take another structure, is untested.", "definitions": "The barrier for electrons is the second layer's conduction edge less the first's, and that for holes is the first's valence edge less the second's. Of the four methods, the last is the result, and the only one that the check against measurements speaks of. The substrate only sets the lattice in the plane. Strain is positive under tension, against a lattice that in an alloy is interpolated linearly between calculated ones.", "barriers_from_the_first_layer_into_the_second_eV": {"r²SCAN": {"electrons": -0.057, "holes": -0.206}, "HSE06": {"electrons": -0.089, "holes": -0.216}, "dielectric-dependent hybrid": {"electrons": -0.071, "holes": -0.18}, "that hybrid with spin–orbit coupling": {"electrons": -0.071, "holes": -0.179}}, "calculated_alignment": "between straddling and staggered, as one barrier is under 0.1 eV", "layers": [{"material": "β-Al₀.₂₅In₀.₂₅Ga₁.₅O₃", "is_an_ordered_model_of_an_alloy": true, "strains_along_the_cell_vectors_in_the_plane_percent": [0.0, 0.0], "principal_strains_in_the_plane_percent": [0.0, 0.0], "strain_along_the_growth_percent": -0.11, "mean_bonds_A": {"In–O": 2.138, "Ga–O": 2.009, "Al–O": 1.953, "Ga–O in tetrahedra": 1.846}, "electronic_permittivity_r2scan": 3.7, "share_of_exact_exchange": 0.27, "orbitals_of_the_edges_r2scan": {"valence": {"O 2p": 0.985, "Ga 3d": 0.011}, "conduction": {"O 2s": 0.303, "O 2p": 0.037, "In 5s": 0.122, "Ga 4s": 0.486, "Ga 4p": 0.013, "Al 3s": 0.038}}, "gap_eV": {"r²SCAN": 2.907, "HSE06": 4.023, "dielectric-dependent hybrid": 4.943, "that hybrid with spin–orbit coupling": 4.944}, "structure_before_relaxing_A": {"symbols": ["O", "O", "O", "O", "O", "O", "O", "O", "O", "O", "O", "O", "In", "Ga", "Ga", "Al", "Ga", "Ga", "Ga", "Ga"], "cell": [[5.838, 0.0, 0.0], [-2.859369, 12.045265, 0.0], [0.0, 0.0, 3.07]], "positions": [[0.170384, 1.987469, 0.0], [2.792123, 2.083831, 0.0], [0.082119, 5.974451, 0.0], [2.896512, 6.070814, 0.0], [0.186507, 9.961434, 0.0], [2.808247, 10.057796, 0.0], [4.326197, 0.048181, 1.535], [1.616192, 3.938802, 1.535], [4.237931, 4.035164, 1.535], [-1.259301, 8.010101, 1.535], [1.362438, 8.106463, 1.535], [-1.347566, 11.997084, 1.535], [3.032682, 4.09539, 0.0], [-0.054052, 7.949875, 0.0], [1.375633, 1.927242, 1.535], [1.602998, 10.118023, 1.535], [4.383867, 1.084074, 0.0], [-1.405236, 10.961191, 0.0], [0.024449, 4.938559, 1.535], [2.954182, 7.106706, 1.535]]}, "structure_after_relaxing_A": {"symbols": ["O", "O", "O", "O", "O", "O", "O", "O", "O", "O", "O", "O", "In", "Ga", "Ga", "Al", "Ga", "Ga", "Ga", "Ga"], "cell": [[5.838, 0.0, 0.0], [-2.859369, 12.045265, 0.0], [0.0, 0.0, 3.066602]], "positions": [[0.116045, 1.82715, 0.0], [2.734775, 1.92973, 0.0], [0.149248, 6.06958, 0.0], [2.947449, 6.262261, 0.0], [0.217657, 9.993503, 0.0], [2.738168, 10.078665, 0.0], [4.30809, -0.066874, 1.533301], [1.507021, 3.863717, 1.533301], [4.409213, 4.040103, 1.533301], [-1.200898, 8.090508, 1.533301], [1.393173, 8.232829, 1.533301], [-1.392263, 11.906532, 1.533301], [3.017743, 4.115413, 0.0], [0.001959, 8.01616, 0.0], [1.304704, 1.792245, 1.533301], [1.579164, 10.138457, 1.533301], [4.330613, 0.953373, 0.0], [-1.44043, 10.889695, 0.0], [0.070753, 5.041457, 1.533301], [2.994123, 7.278145, 1.533301]]}}, {"material": "β-Al₀.₅In₀.₅GaO₃", "is_an_ordered_model_of_an_alloy": true, "strains_along_the_cell_vectors_in_the_plane_percent": [-0.49, -1.01], "principal_strains_in_the_plane_percent": [-1.33, -0.36], "strain_along_the_growth_percent": 0.54, "mean_bonds_A": {"In–O": 2.135, "Al–O": 1.968, "Ga–O in tetrahedra": 1.844}, "electronic_permittivity_r2scan": 3.62, "share_of_exact_exchange": 0.276, "orbitals_of_the_edges_r2scan": {"valence": {"O 2p": 0.985, "Ga 3d": 0.01}, "conduction": {"O 2s": 0.28, "O 2p": 0.088, "In 5s": 0.222, "In 5p": 0.012, "Al 3s": 0.074, "Ga 4s": 0.313, "Ga 4p": 0.007}}, "gap_eV": {"r²SCAN": 2.644, "HSE06": 3.717, "dielectric-dependent hybrid": 4.693, "that hybrid with spin–orbit coupling": 4.694}, "structure_before_relaxing_A": {"symbols": ["O", "O", "O", "O", "O", "O", "O", "O", "O", "O", "O", "O", "In", "In", "Al", "Al", "Ga", "Ga", "Ga", "Ga"], "cell": [[5.838, 0.0, 0.0], [-2.859369, 12.045265, 0.0], [0.0, 0.0, 3.115795]], "positions": [[0.170384, 1.987469, 0.0], [2.792123, 2.083831, 0.0], [0.082119, 5.974451, 0.0], [2.896512, 6.070814, 0.0], [0.186507, 9.961434, 0.0], [2.808247, 10.057796, 0.0], [4.326197, 0.048181, 1.557898], [1.616192, 3.938802, 1.557898], [4.237931, 4.035164, 1.557898], [-1.259301, 8.010101, 1.557898], [1.362438, 8.106463, 1.557898], [-1.347566, 11.997084, 1.557898], [3.032682, 4.09539, 0.0], [-0.054052, 7.949875, 0.0], [1.375633, 1.927242, 1.557898], [1.602998, 10.118023, 1.557898], [4.383867, 1.084074, 0.0], [-1.405236, 10.961191, 0.0], [0.024449, 4.938559, 1.557898], [2.954182, 7.106706, 1.557898]]}, "structure_after_relaxing_A": {"symbols": ["O", "O", "O", "O", "O", "O", "O", "O", "O", "O", "O", "O", "In", "In", "Al", "Al", "Ga", "Ga", "Ga", "Ga"], "cell": [[5.838, 0.0, 0.0], [-2.859369, 12.045265, 0.0], [0.0, 0.0, 3.116875]], "positions": [[0.19755, 1.831214, 0.0], [2.709065, 1.895804, 0.0], [0.106279, 5.847617, 0.0], [2.872351, 6.197648, 0.0], [0.269565, 10.149461, 0.0], [2.781081, 10.214051, 0.0], [4.354487, 0.038987, 1.558437], [1.489012, 3.72953, 1.558437], [4.329162, 3.92688, 1.558437], [-1.350531, 8.118385, 1.558437], [1.489618, 8.315735, 1.558437], [-1.375856, 12.006278, 1.558437], [2.966742, 4.04805, 0.0], [0.011889, 7.997214, 0.0], [1.320588, 1.782532, 1.558437], [1.658043, 10.262733, 1.558437], [4.371581, 1.024845, -0.0], [-1.392951, 11.02042, 0.0], [0.027801, 4.852412, 1.558437], [2.95083, 7.192853, 1.558437]]}}], "superlattice": {"thicknesses_A": {"β-Al₀.₂₅In₀.₂₅Ga₁.₅O₃": 10.7, "β-Al₀.₅In₀.₅GaO₃": 10.9}, "atoms_held": [2, 5, 9, 12, 16, 19, 22, 25, 29, 32, 36, 39, 44, 47, 50, 53, 58, 61, 64, 67, 71, 74, 78, 81, 85, 88, 93, 96, 100, 103, 107, 110, 113, 116, 121, 124, 127, 130, 135, 138], "structure_before_relaxing_A": {"symbols": ["O", "O", "O", "O", "O", "O", "O", "O", "O", "O", "O", "O", "O", "O", "O", "O", "O", "O", "O", "O", "O", "O", "O", "O", "O", "O", "O", "O", "O", "O", "O", "O", "O", "O", "O", "O", "O", "O", "O", "O", "O", "O", "In", "In", "In", "In", "Ga", "Ga", "Ga", "Ga", "Ga", "Ga", "Al", "Al", "Al", "Al", "Ga", "Ga", "Ga", "Ga", "Ga", "Ga", "Ga", "Ga", "Ga", "Ga", "Ga", "Ga", "Ga", "Ga", "O", "O", "O", "O", "O", "O", "O", "O", "O", "O", "O", "O", "O", "O", "O", "O", "O", "O", "O", "O", "O", "O", "O", "O", "O", "O", "O", "O", "O", "O", "O", "O", "O", "O", "O", "O", "O", "O", "O", "O", "O", "O", "In", "In", "In", "In", "In", "In", "In", "Al", "Al", "Al", "Al", "Al", "Al", "Al", "Ga", "Ga", "Ga", "Ga", "Ga", "Ga", "Ga", "Ga", "Ga", "Ga", "Ga", "Ga", "Ga", "Ga"], "cell": [[5.838, 0.0, 0.0], [-2.859369, 12.045265, 0.0], [0.0, 0.0, 21.64217]], "positions": [[0.116045, 1.82715, 0.0], [0.116045, 1.82715, 3.066602], [0.116045, 1.82715, 6.133204], [0.116045, 1.82715, 9.199806], [2.734775, 1.92973, 3.066602], [2.734775, 1.92973, 6.133204], [2.734775, 1.92973, 9.199806], [0.149248, 6.06958, 0.0], [0.149248, 6.06958, 3.066602], [0.149248, 6.06958, 6.133204], [0.149248, 6.06958, 9.199806], [2.947449, 6.262261, 3.066602], [2.947449, 6.262261, 6.133204], [2.947449, 6.262261, 9.199806], [0.217657, 9.993503, 0.0], [0.217657, 9.993503, 3.066602], [0.217657, 9.993503, 6.133204], [0.217657, 9.993503, 9.199806], [2.738168, 10.078665, 3.066602], [2.738168, 10.078665, 6.133204], [2.738168, 10.078665, 9.199806], [1.448721, 11.978391, 1.533301], [1.448721, 11.978391, 4.599903], [1.448721, 11.978391, 7.666505], [1.507021, 3.863717, 1.533301], [1.507021, 3.863717, 4.599903], [1.507021, 3.863717, 7.666505], [1.507021, 3.863717, 10.733107], [4.409213, 4.040103, 1.533301], [4.409213, 4.040103, 4.599903], [4.409213, 4.040103, 7.666505], [-1.200898, 8.090508, 1.533301], [-1.200898, 8.090508, 4.599903], [-1.200898, 8.090508, 7.666505], [-1.200898, 8.090508, 10.733107], [1.393173, 8.232829, 1.533301], [1.393173, 8.232829, 4.599903], [1.393173, 8.232829, 7.666505], [-1.392263, 11.906532, 1.533301], [-1.392263, 11.906532, 4.599903], [-1.392263, 11.906532, 7.666505], [-1.392263, 11.906532, 10.733107], [3.017743, 4.115413, 0.0], [3.017743, 4.115413, 3.066602], [3.017743, 4.115413, 6.133204], [3.017743, 4.115413, 9.199806], [0.001959, 8.01616, 3.066602], [0.001959, 8.01616, 6.133204], [0.001959, 8.01616, 9.199806], [1.304704, 1.792245, 1.533301], [1.304704, 1.792245, 4.599903], [1.304704, 1.792245, 7.666505], [1.579164, 10.138457, 1.533301], [1.579164, 10.138457, 4.599903], [1.579164, 10.138457, 7.666505], [1.579164, 10.138457, 10.733107], [4.330613, 0.953373, 0.0], [4.330613, 0.953373, 3.066602], [4.330613, 0.953373, 6.133204], [4.330613, 0.953373, 9.199806], [-1.44043, 10.889695, 3.066602], [-1.44043, 10.889695, 6.133204], [-1.44043, 10.889695, 9.199806], [0.070753, 5.041457, 1.533301], [0.070753, 5.041457, 4.599903], [0.070753, 5.041457, 7.666505], [2.994123, 7.278145, 1.533301], [2.994123, 7.278145, 4.599903], [2.994123, 7.278145, 7.666505], [2.994123, 7.278145, 10.733107], [0.19755, 1.831214, 12.291545], [0.19755, 1.831214, 15.40842], [0.19755, 1.831214, 18.525295], [2.709065, 1.895804, 12.291545], [2.709065, 1.895804, 15.40842], [2.709065, 1.895804, 18.525295], [2.709065, 1.895804, 0.0], [0.106279, 5.847617, 12.291545], [0.106279, 5.847617, 15.40842], [0.106279, 5.847617, 18.525295], [2.872351, 6.197648, 12.291545], [2.872351, 6.197648, 15.40842], [2.872351, 6.197648, 18.525295], [2.872351, 6.197648, 0.0], [0.269565, 10.149461, 12.291545], [0.269565, 10.149461, 15.40842], [0.269565, 10.149461, 18.525295], [2.781081, 10.214051, 12.291545], [2.781081, 10.214051, 15.40842], [2.781081, 10.214051, 18.525295], [2.781081, 10.214051, 0.0], [4.354487, 0.038987, 10.733107], [4.354487, 0.038987, 13.849982], [4.354487, 0.038987, 16.966857], [4.354487, 0.038987, 20.083732], [1.489012, 3.72953, 13.849982], [1.489012, 3.72953, 16.966857], [1.489012, 3.72953, 20.083732], [4.329162, 3.92688, 10.733107], [4.329162, 3.92688, 13.849982], [4.329162, 3.92688, 16.966857], [4.329162, 3.92688, 20.083732], [-1.350531, 8.118385, 13.849982], [-1.350531, 8.118385, 16.966857], [-1.350531, 8.118385, 20.083732], [1.489618, 8.315735, 10.733107], [1.489618, 8.315735, 13.849982], [1.489618, 8.315735, 16.966857], [1.489618, 8.315735, 20.083732], [-1.375856, 12.006278, 13.849982], [-1.375856, 12.006278, 16.966857], [-1.375856, 12.006278, 20.083732], [2.966742, 4.04805, 12.291545], [2.966742, 4.04805, 15.40842], [2.966742, 4.04805, 18.525295], [0.011889, 7.997214, 12.291545], [0.011889, 7.997214, 15.40842], [0.011889, 7.997214, 18.525295], [0.011889, 7.997214, 0.0], [1.320588, 1.782532, 10.733107], [1.320588, 1.782532, 13.849982], [1.320588, 1.782532, 16.966857], [1.320588, 1.782532, 20.083732], [1.658043, 10.262733, 13.849982], [1.658043, 10.262733, 16.966857], [1.658043, 10.262733, 20.083732], [4.371581, 1.024845, 12.291545], [4.371581, 1.024845, 15.40842], [4.371581, 1.024845, 18.525295], [-1.392951, 11.02042, 12.291545], [-1.392951, 11.02042, 15.40842], [-1.392951, 11.02042, 18.525295], [-1.392951, 11.02042, 0.0], [0.027801, 4.852412, 10.733107], [0.027801, 4.852412, 13.849982], [0.027801, 4.852412, 16.966857], [0.027801, 4.852412, 20.083732], [2.95083, 7.192853, 13.849982], [2.95083, 7.192853, 16.966857], [2.95083, 7.192853, 20.083732]]}, "structure_after_relaxing_A": {"symbols": ["O", "O", "O", "O", "O", "O", "O", "O", "O", "O", "O", "O", "O", "O", "O", "O", "O", "O", "O", "O", "O", "O", "O", "O", "O", "O", "O", "O", "O", "O", "O", "O", "O", "O", "O", "O", "O", "O", "O", "O", "O", "O", "In", "In", "In", "In", "Ga", "Ga", "Ga", "Ga", "Ga", "Ga", "Al", "Al", "Al", "Al", "Ga", "Ga", "Ga", "Ga", "Ga", "Ga", "Ga", "Ga", "Ga", "Ga", "Ga", "Ga", "Ga", "Ga", "O", "O", "O", "O", "O", "O", "O", "O", "O", "O", "O", "O", "O", "O", "O", "O", "O", "O", "O", "O", "O", "O", "O", "O", "O", "O", "O", "O", "O", "O", "O", "O", "O", "O", "O", "O", "O", "O", "O", "O", "O", "O", "In", "In", "In", "In", "In", "In", "In", "Al", "Al", "Al", "Al", "Al", "Al", "Al", "Ga", "Ga", "Ga", "Ga", "Ga", "Ga", "Ga", "Ga", "Ga", "Ga", "Ga", "Ga", "Ga", "Ga"], "cell": [[5.838, 0.0, 0.0], [-2.859369, 12.045265, 0.0], [0.0, 0.0, 21.64217]], "positions": [[0.162842, 1.829234, -0.090443], [0.119965, 1.84364, 3.059039], [0.116045, 1.82715, 6.133204], [0.159885, 1.825264, 9.27215], [2.73377, 1.918755, 3.075931], [2.734775, 1.92973, 6.133204], [2.726575, 1.911848, 9.251069], [0.136967, 5.872869, -0.051335], [0.131155, 6.048112, 3.041125], [0.149248, 6.06958, 6.133204], [0.140138, 6.041114, 9.234746], [2.914303, 6.215038, 3.09822], [2.947449, 6.262261, 6.133204], [2.915269, 6.21019, 9.176837], [0.264622, 10.123943, -0.014749], [0.225523, 10.013402, 3.07346], [0.217657, 9.993503, 6.133204], [0.222965, 10.022049, 9.193157], [2.738348, 10.12223, 3.071216], [2.738168, 10.078665, 6.133204], [2.748955, 10.142746, 9.205567], [1.478481, 12.034548, 1.51676], [1.448721, 11.978391, 4.599903], [1.458445, 12.006384, 7.680074], [1.506827, 3.820167, 1.532352], [1.507021, 3.863717, 4.599903], [1.500396, 3.854928, 7.665952], [1.492084, 3.765198, 10.741063], [4.378085, 3.976185, 1.517421], [4.409213, 4.040103, 4.599903], [4.410836, 4.029249, 7.671205], [-1.279064, 8.114346, 1.68455], [-1.200898, 8.090508, 4.599903], [-1.200026, 8.071181, 7.647414], [-1.271707, 8.107174, 10.584864], [1.435809, 8.268652, 1.617741], [1.393173, 8.232829, 4.599903], [1.401033, 8.239495, 7.672344], [-1.382237, 11.928978, 1.533366], [-1.392263, 11.906532, 4.599903], [-1.387311, 11.917359, 7.661911], [-1.379777, 11.982131, 10.74197], [2.982132, 4.08089, -0.015077], [3.014354, 4.07781, 3.072703], [3.017743, 4.115413, 6.133204], [3.005891, 4.072607, 9.198946], [0.0114, 8.028263, 3.107704], [0.001959, 8.01616, 6.133204], [0.012107, 8.032898, 9.154767], [1.292726, 1.785307, 1.500932], [1.304704, 1.792245, 4.599903], [1.29364, 1.789769, 7.685264], [1.616488, 10.200405, 1.524171], [1.579164, 10.138457, 4.599903], [1.587976, 10.166792, 7.682121], [1.62393, 10.203493, 10.754191], [4.353456, 0.996282, -0.033906], [4.338032, 0.963093, 3.072512], [4.330613, 0.953373, 6.133204], [4.355366, 0.983654, 9.220315], [-1.43014, 10.901372, 3.061459], [-1.44043, 10.889695, 6.133204], [-1.4222, 10.936852, 9.221313], [0.048783, 4.954726, 1.545976], [0.070753, 5.041457, 4.599903], [0.067827, 5.041254, 7.674755], [2.972636, 7.238203, 1.580891], [2.994123, 7.278145, 4.599903], [2.993573, 7.26518, 7.667983], [2.975544, 7.237665, 10.695106], [0.196041, 1.815874, 12.306171], [0.19755, 1.831214, 15.40842], [0.196433, 1.829874, 18.511948], [2.712877, 1.905334, 12.283164], [2.709065, 1.895804, 15.40842], [2.708291, 1.893109, 18.520022], [2.720866, 1.908519, -0.068253], [0.146756, 5.86384, 12.32206], [0.106279, 5.847617, 15.40842], [0.113144, 5.850774, 18.513787], [2.923521, 6.245676, 12.26588], [2.872351, 6.197648, 15.40842], [2.883618, 6.206764, 18.531256], [2.92569, 6.244183, 0.014722], [0.26265, 10.12674, 12.28951], [0.269565, 10.149461, 15.40842], [0.271659, 10.14117, 18.51236], [2.780737, 10.161957, 12.292871], [2.781081, 10.214051, 15.40842], [2.783441, 10.196904, 18.513923], [2.771441, 10.150148, -0.017126], [4.333599, -0.016309, 10.759034], [4.353522, 0.026097, 13.851765], [4.354487, 0.038987, 16.966857], [4.349868, 0.006359, 20.060926], [1.494292, 3.72816, 13.847214], [1.489012, 3.72953, 16.966857], [1.498288, 3.73554, 20.069475], [4.367001, 3.98878, 10.754519], [4.327443, 3.92902, 13.849001], [4.329162, 3.92688, 16.966857], [4.332116, 3.936712, 20.065845], [-1.344028, 8.127499, 13.834579], [-1.350531, 8.118385, 16.966857], [-1.352957, 8.151398, 20.094936], [1.441138, 8.275097, 10.655851], [1.477595, 8.309539, 13.841912], [1.489618, 8.315735, 16.966857], [1.473391, 8.304368, 20.082982], [-1.373916, 12.001886, 13.847284], [-1.375856, 12.006278, 16.966857], [-1.37835, 11.99004, 20.069125], [2.972547, 4.082258, 12.287142], [2.966742, 4.04805, 15.40842], [2.966148, 4.057687, 18.518348], [-0.005623, 7.983398, 12.246846], [0.011889, 7.997214, 15.40842], [0.005975, 7.98957, 18.529759], [-0.008323, 7.984788, 0.031405], [1.333932, 1.783684, 10.775186], [1.321406, 1.783107, 13.855496], [1.320588, 1.782532, 16.966857], [1.336896, 1.778481, 20.045846], [1.650407, 10.243993, 13.857644], [1.658043, 10.262733, 16.966857], [1.648097, 10.231587, 20.061022], [4.367143, 1.012577, 12.29607], [4.371581, 1.024845, 15.40842], [4.372107, 1.022213, 18.521376], [-1.404066, 10.999835, 12.301246], [-1.392951, 11.02042, 15.40842], [-1.392925, 11.003794, 18.512136], [-1.410395, 10.974293, -0.038195], [0.057246, 4.935423, 10.727419], [0.029776, 4.84912, 13.855525], [0.027801, 4.852412, 16.966857], [0.035202, 4.848168, 20.064927], [2.951109, 7.20564, 13.847381], [2.95083, 7.192853, 16.966857], [2.952832, 7.21239, 20.085496]]}}, "run_times": ["r²SCAN relaxation of a strained layer in the DFT code, 2 runs (20 atoms): 25 to 59 s each on 16 vCPUs (AMD EPYC).", "r²SCAN bands and permittivity of a strained layer in the DFT code, 2 runs (20 atoms): 86 to 136 s each on 16 vCPUs (AMD EPYC).", "r²SCAN, HSE06, dielectric-dependent hybrid and spin–orbit levels of a strained layer in the DFT code, 2 runs (20 atoms): 75 to 95 s each on 16 vCPUs (AMD EPYC).", "r²SCAN relaxation of the superlattice (140 atoms): 125 s on 16 vCPUs (AMD EPYC)."]}